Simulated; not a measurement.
{"material": "amorphous Sc₂O₃ on monolayer MoTe₂", "family": "amorphous insulators on monolayer channels", "design": {"channel": "MoTe2", "host": "Sc", "guest": null, "share": 0.3, "nitrogen": 0}, "what": "one periodic stack of amorphous Sc₂O₃ and monolayer MoTe₂, with two interfaces", "formula": "Mo12Sc58H8O91Te24", "method": "A stack is periodic, with one perfect trigonal prismatic sheet of 12 formula units between the two faces of a film of the insulator. The film was melted and quenched alone by the learned potential PET-MAD, with every mass set to 25 u, and four hydrogens on each face, which extra anions balance (two H₂O in an oxide). Restraints kept it within 21 Å, the anions apart, and each hydrogen on an anion near its face. That potential, with D3's dispersion, laid the sheet on the film and set the stack's height. Then r²SCAN+rVV10 relaxed its atoms for up to about eight steps at Γ, and r²SCAN at one other k-point lined up the sheet and the film's middle by the potentials at their atoms. The insulator's edges are medians over 6 cells of the glass alone, which PET-MAD quenched and r²SCAN relaxed. They are from PBE0 with 1/ε∞ of exact exchange, in one snapshot of PET-MAD's zero-point and 300 K vibrations. The sheet is cut from the 2H crystal, as r²SCAN+rVV10 relaxes that. Its edges are the free sheet's in HSE06, each moved as spin–orbit coupling moves r²SCAN's. The code is our DFT code, but for the crystal, the spin–orbit shifts and the glass's ε∞, which are VASP's.", "check_against_measurements": {"summary": "This method failed its check, against 20 barriers for holes by photoemission on MoS₂ and WS₂ of one or more layers. A change of insulator was 1.31 eV off (root mean square), where 0.5 was allowed and predicting no change gives 1.28. The values were 1.0 eV off, and the worst, one each of TiO₂ and ZnO, 2.5 eV. Three changes of channel on silica were 0.95 eV off, against 0.57. Six conduction edges by internal photoemission were from 0.4 eV too low to 1.4 eV too high. These figures are from before hydrogen was tethered to the anions in the melt. The channel's gap, which the barrier for electrons subtracts, is unchecked, as are the density, the permittivity and the bonds.", "properties": {}}, "caveats": ["The barriers rest on the dipoles of the film's faces, which the potential and the assumed amount of hydrogen set, and the standard errors leave that out. The potential feels no long-range field, and nothing keeps a film unpolarised. So a stack's barriers are for the film's middle, between faces whose own can differ by 2 eV. An insulator that is grown on a sheet may meet it quite differently, and its screening of the sheet's gap isn't included.", "A stack has a gap if r²SCAN gives it over 0.3 eV at its one k-point. The others are averaged in, and the mean is unsound if they are the majority.", "By our own rule, a cell is partly crystallised if its cations' strongest Bragg peak is over half a perfect crystal's. Glassy ones have 0.15 to 0.4 of it, and some lie between.", "The hybrid's gaps of these glasses can miss those of real films by about 2 eV either way. Silica's is 9.9 eV against a measured 8.9 (Afanas'ev and Stesmans, 2000).", "The quick quench leaves defects in some films, such as molecules of water, or silicon with under four anions."], "this_stack": {"electron_barrier_ev": 2.681, "hole_barrier_ev": 1.722, "r2scan_gap_at_one_k_point_ev": 1.514}, "mean_of_all_stacks": {"electron_barrier_ev": 2.34, "hole_barrier_ev": 2.064, "percent_with_a_gap": 100.0}, "partly_crystallised": false, "strongest_bragg_peak_of_the_cations": 0.239, "closest_pair_across_without_hydrogen": {"atoms": "Te–O", "angstrom": 3.06}, "hydrogens_on_no_anion": 0, "oxygens_with_two_or_more_hydrogens": 0, "quench_ps": 13.8, "structure_from_learned_potential": {"lattice_angstrom": [[12.271, 0.0, 0.0], [-6.135, 10.627, 0.0], [0.0, 0.0, 23.512]], "sites_fractional": [["Mo", 0.1269, 0.658, 0.0749], ["Te", 0.7969, 0.325, 0.9964], ["Te", 0.7936, 0.3251, 0.1505], ["Mo", 0.2946, 0.9922, 0.0734], ["Te", 0.9637, 0.6588, 0.9964], ["Te", 0.9603, 0.66, 0.1495], ["Mo", 0.1297, 0.1582, 0.0733], ["Te", 0.7939, 0.8237, 0.9964], ["Te", 0.7955, 0.8274, 0.1486], ["Mo", 0.2936, 0.4906, 0.0765], ["Te", 0.9633, 0.1594, 0.9969], ["Te", 0.9627, 0.1571, 0.1496], ["Mo", 0.4635, 0.8248, 0.0744], ["Te", 0.1261, 0.4895, 0.0014], ["Te", 0.1244, 0.4901, 0.152], ["Mo", 0.4635, 0.3276, 0.0734], ["Te", 0.1296, 0.9916, 0.9957], ["Te", 0.1272, 0.9908, 0.1494], ["Mo", 0.6287, 0.6584, 0.0737], ["Te", 0.2956, 0.327, 0.998], ["Te", 0.2959, 0.3231, 0.151], ["Mo", 0.7954, 0.9923, 0.0723], ["Te", 0.4585, 0.6548, 0.9987], ["Te", 0.4623, 0.659, 0.1512], ["Mo", 0.6301, 0.159, 0.0725], ["Te", 0.2967, 0.8238, 0.0], ["Te", 0.2949, 0.825, 0.1496], ["Mo", 0.7965, 0.492, 0.0728], ["Te", 0.462, 0.1591, 0.9969], ["Te", 0.4634, 0.1598, 0.1478], ["Mo", 0.9621, 0.8259, 0.0724], ["Te", 0.6297, 0.4925, 0.9961], ["Te", 0.6318, 0.4934, 0.1499], ["Mo", 0.9593, 0.3231, 0.075], ["Te", 0.6276, 0.99, 0.9962], ["Te", 0.6298, 0.9932, 0.1493], ["O", 0.2121, 0.314, 0.725], ["O", 0.0519, 0.1379, 0.3872], ["Sc", 0.5478, 0.6556, 0.5113], ["Sc", 0.3223, 0.7023, 0.48], ["O", 0.4448, 0.0206, 0.7131], ["O", 0.9018, 0.5377, 0.2751], ["Sc", 0.3532, 0.9434, 0.5482], ["Sc", 0.3147, 0.6136, 0.7265], ["Sc", 0.9676, 0.306, 0.5564], ["Sc", 0.5621, 0.7898, 0.6494], ["Sc", 0.7667, 0.0876, 0.7535], ["O", 0.8804, 0.8603, 0.613], ["O", 0.7945, 0.1435, 0.2741], ["Sc", 0.1137, 0.9372, 0.627], ["O", 0.3268, 0.4015, 0.3892], ["O", 0.4567, 0.5836, 0.7647], ["O", 0.6453, 0.3321, 0.8134], ["O", 0.5722, 0.0256, 0.3852], ["O", 0.2922, 0.973, 0.6228], ["O", 0.8713, 0.4555, 0.6956], ["O", 0.274, 0.7542, 0.5737], ["Sc", 0.8784, 0.4401, 0.3487], ["O", 0.3546, 0.7103, 0.8064], ["Sc", 0.0224, 0.9112, 0.2964], ["O", 0.0847, 0.8573, 0.546], ["O", 0.2915, 0.0169, 0.4849], ["O", 0.8918, 0.1151, 0.5813], ["Sc", 0.8961, 0.0207, 0.647], ["Sc", 0.4235, 0.7437, 0.2792], ["Sc", 0.6165, 0.2208, 0.5419], ["O", 0.4553, 0.45, 0.5112], ["O", 0.1913, 0.7978, 0.8713], ["Sc", 0.9057, 0.7299, 0.7951], ["O", 0.0019, 0.8434, 0.3742], ["O", 0.6406, 0.5146, 0.6412], ["O", 0.935, 0.1292, 0.7219], ["O", 0.566, 0.194, 0.4553], ["Sc", 0.607, 0.0518, 0.3038], ["O", 0.785, 0.8896, 0.3902], ["O", 0.8557, 0.7675, 0.2689], ["O", 0.9721, 0.4755, 0.5759], ["O", 0.1338, 0.3591, 0.6071], ["Sc", 0.8243, 0.7433, 0.4079], ["O", 0.8759, 0.6395, 0.5891], ["O", 0.9224, 0.6842, 0.4663], ["O", 0.3084, 0.1258, 0.7878], ["O", 0.8584, 0.4072, 0.4381], ["Sc", 0.5131, 0.5222, 0.3582], ["O", 0.6517, 0.7187, 0.6932], ["O", 0.432, 0.0106, 0.824], ["Sc", 0.2326, 0.2125, 0.3731], ["Sc", 0.5814, 0.4526, 0.8189], ["O", 0.6045, 0.8721, 0.3123], ["Sc", 0.6107, 0.8843, 0.4098], ["Sc", 0.0268, 0.6227, 0.711], ["O", 0.9619, 0.948, 0.4851], ["O", 0.1372, 0.8372, 0.2681], ["Sc", 0.4112, 0.0192, 0.4249], ["O", 0.1028, 0.1973, 0.8192], ["Sc", 0.4931, 0.1611, 0.7743], ["O", 0.4202, 0.5933, 0.3134], ["O", 0.4998, 0.7167, 0.4438], ["O", 0.718, 0.6807, 0.4851], ["O", 0.4071, 0.4162, 0.8512], ["Sc", 0.7614, 0.8565, 0.3048], ["Sc", 0.4934, 0.5026, 0.6905], ["O", 0.2418, 0.5494, 0.4209], ["O", 0.0686, 0.0356, 0.6856], ["O", 0.7184, 0.9849, 0.4738], ["O", 0.5764, 0.7251, 0.8651], ["Sc", 0.704, 0.0164, 0.5534], ["O", 0.0619, 0.9039, 0.8078], ["Sc", 0.8055, 0.4512, 0.612], ["O", 0.5723, 0.4352, 0.3028], ["Sc", 0.088, 0.6606, 0.2888], ["Sc", 0.2796, 0.8244, 0.666], ["Sc", 0.0653, 0.6788, 0.5645], ["O", 0.6754, 0.1825, 0.7372], ["O", 0.0275, 0.394, 0.3521], ["Sc", 0.3094, 0.2873, 0.7869], ["Sc", 0.4337, 0.2722, 0.4673], ["Sc", 0.1497, 0.0496, 0.5068], ["O", 0.1528, 0.1054, 0.5845], ["O", 0.9273, 0.0116, 0.2894], ["O", 0.2263, 0.5442, 0.8801], ["O", 0.6678, 0.2665, 0.6254], ["O", 0.187, 0.6141, 0.67], ["Sc", 0.7606, 0.5855, 0.2948], ["Sc", 0.245, 0.551, 0.6035], ["O", 0.7747, 0.208, 0.5201], ["O", 0.1404, 0.4965, 0.7685], ["O", 0.4283, 0.8002, 0.6956], ["Sc", 0.5913, 0.0958, 0.6596], ["Sc", 0.8916, 0.7844, 0.5323], ["O", 0.9059, 0.7009, 0.7153], ["O", 0.713, 0.2752, 0.3488], ["Sc", 0.897, 0.041, 0.4378], ["O", 0.6814, 0.6755, 0.345], ["O", 0.1338, 0.6614, 0.4806], ["Sc", 0.2371, 0.9347, 0.808], ["Sc", 0.0566, 0.4863, 0.4379], ["O", 0.5442, 0.0323, 0.5755], ["O", 0.8849, 0.2644, 0.7942], ["Sc", 0.3059, 0.9672, 0.2992], ["Sc", 0.4007, 0.5819, 0.8456], ["Sc", 0.0932, 0.7672, 0.4201], ["Sc", 0.0185, 0.0208, 0.7664], ["O", 0.0543, 0.621, 0.3714], ["Sc", 0.2328, 0.4883, 0.3394], ["O", 0.2107, 0.0839, 0.2982], ["O", 0.7147, 0.6284, 0.8081], ["Sc", 0.8, 0.3589, 0.7685], ["O", 0.492, 0.1455, 0.29], ["O", 0.0766, 0.3586, 0.4881], ["Sc", 0.7341, 0.2016, 0.4295], ["Sc", 0.7595, 0.5011, 0.4598], ["O", 0.8015, 0.5596, 0.3732], ["O", 0.2666, 0.8941, 0.3749], ["O", 0.4827, 0.3685, 0.7495], ["Sc", 0.6627, 0.7619, 0.7808], ["O", 0.2171, 0.7939, 0.7541], ["Sc", 0.4548, 0.8898, 0.7736], ["O", 0.698, 0.9958, 0.6613], ["Sc", 0.9646, 0.1925, 0.3281], ["O", 0.3838, 0.1788, 0.3867], ["O", 0.1686, 0.3034, 0.2999], ["Sc", 0.5187, 0.3943, 0.5789], ["O", 0.8449, 0.1499, 0.3913], ["O", 0.4163, 0.8889, 0.4752], ["O", 0.2442, 0.2256, 0.4667], ["O", 0.4282, 0.9118, 0.2737], ["O", 0.3837, 0.3587, 0.6358], ["O", 0.4529, 0.225, 0.5478], ["O", 0.3357, 0.5735, 0.5281], ["O", 0.6933, 0.416, 0.5365], ["O", 0.0938, 0.7578, 0.6473], ["Sc", 0.2014, 0.2511, 0.6407], ["O", 0.6322, 0.9196, 0.7828], ["O", 0.6042, 0.8044, 0.5679], ["O", 0.9816, 0.6031, 0.7989], ["O", 0.5751, 0.4172, 0.4192], ["O", 0.2351, 0.6313, 0.2858], ["O", 0.8464, 0.879, 0.7757], ["Sc", 0.5618, 0.2972, 0.3537], ["O", 0.4002, 0.592, 0.6514], ["Sc", 0.1615, 0.6407, 0.8232], ["Sc", 0.2689, 0.4132, 0.4735], ["Sc", 0.7927, 0.6912, 0.655], ["Sc", 0.0557, 0.3093, 0.7616], ["H", 0.1946, 0.3061, 0.261], ["H", 0.2199, 0.1315, 0.2642], ["H", 0.8101, 0.1077, 0.2408], ["H", 0.5048, 0.1802, 0.252], ["H", 0.5799, 0.8016, 0.8775], ["H", 0.2542, 0.8229, 0.9007], ["H", 0.0807, 0.185, 0.8589], ["H", 0.1689, 0.465, 0.8975]]}, "structure_after_r2scan": {"lattice_angstrom": [[12.271, 0.0, 0.0], [-6.135, 10.627, 0.0], [0.0, 0.0, 23.512]], "sites_fractional": [["Mo", 0.1103, 0.6919, 0.0748], ["Te", 0.777, 0.3569, 0.9964], ["Te", 0.7731, 0.3551, 0.1517], ["Mo", 0.2756, 0.0243, 0.0736], ["Te", 0.9439, 0.6909, 0.9974], ["Te", 0.9422, 0.6904, 0.1499], ["Mo", 0.1119, 0.1902, 0.0738], ["Te", 0.7754, 0.8562, 0.997], ["Te", 0.7758, 0.8586, 0.1511], ["Mo", 0.2725, 0.5222, 0.076], ["Te", 0.9441, 0.1913, 0.998], ["Te", 0.9452, 0.1899, 0.1498], ["Mo", 0.4458, 0.8601, 0.0747], ["Te", 0.1056, 0.5228, 0.0], ["Te", 0.1051, 0.5227, 0.1521], ["Mo", 0.4444, 0.3608, 0.0734], ["Te", 0.109, 0.0229, 0.9968], ["Te", 0.1088, 0.0224, 0.1505], ["Mo", 0.6116, 0.6906, 0.0746], ["Te", 0.2762, 0.3595, 0.9976], ["Te", 0.2772, 0.3563, 0.1507], ["Mo", 0.7759, 0.0231, 0.0735], ["Te", 0.4409, 0.6888, 0.0], ["Te", 0.4437, 0.692, 0.1508], ["Mo", 0.6108, 0.191, 0.0727], ["Te", 0.2788, 0.8584, 0.9992], ["Te", 0.279, 0.8598, 0.1502], ["Mo", 0.7764, 0.5221, 0.0737], ["Te", 0.4427, 0.1919, 0.9967], ["Te", 0.4438, 0.1927, 0.1481], ["Mo", 0.9414, 0.8573, 0.074], ["Te", 0.6115, 0.5254, 0.9967], ["Te", 0.6121, 0.5244, 0.151], ["Mo", 0.9394, 0.3559, 0.0753], ["Te", 0.61, 0.0235, 0.9962], ["Te", 0.6114, 0.0265, 0.1502], ["O", 0.2133, 0.2864, 0.716], ["O", 0.053, 0.1288, 0.388], ["Sc", 0.5463, 0.6628, 0.5132], ["Sc", 0.3191, 0.696, 0.4757], ["O", 0.4364, 0.0001, 0.7214], ["O", 0.9025, 0.5238, 0.2705], ["Sc", 0.3554, 0.9342, 0.5476], ["Sc", 0.327, 0.6051, 0.7263], ["Sc", 0.9731, 0.3062, 0.5553], ["Sc", 0.5751, 0.7955, 0.6522], ["Sc", 0.7676, 0.0779, 0.7377], ["O", 0.8767, 0.8552, 0.61], ["O", 0.7957, 0.1293, 0.273], ["Sc", 0.1336, 0.928, 0.6291], ["O", 0.3301, 0.3931, 0.3895], ["O", 0.4683, 0.5773, 0.7636], ["O", 0.6497, 0.321, 0.8162], ["O", 0.5688, 0.0196, 0.3868], ["O", 0.3131, 0.9729, 0.6263], ["O", 0.8764, 0.4502, 0.6945], ["O", 0.2735, 0.7424, 0.5738], ["Sc", 0.8746, 0.4099, 0.3414], ["O", 0.3614, 0.7009, 0.8063], ["Sc", 0.0159, 0.8929, 0.2935], ["O", 0.0977, 0.8573, 0.5455], ["O", 0.3083, 0.0337, 0.4905], ["O", 0.8988, 0.1156, 0.5789], ["Sc", 0.9523, 0.032, 0.6369], ["Sc", 0.4276, 0.7395, 0.2823], ["Sc", 0.6202, 0.2231, 0.5418], ["O", 0.4591, 0.4557, 0.5087], ["O", 0.2078, 0.7836, 0.8707], ["Sc", 0.9108, 0.716, 0.7995], ["O", 0.9834, 0.8186, 0.3698], ["O", 0.663, 0.5189, 0.6411], ["O", 0.9399, 0.1039, 0.7153], ["O", 0.5748, 0.1995, 0.4539], ["Sc", 0.6102, 0.0555, 0.3053], ["O", 0.7862, 0.8933, 0.3932], ["O", 0.845, 0.7548, 0.2644], ["O", 0.9787, 0.4748, 0.5764], ["O", 0.148, 0.3661, 0.6025], ["Sc", 0.8226, 0.7549, 0.4175], ["O", 0.8899, 0.6425, 0.5906], ["O", 0.9113, 0.6699, 0.4636], ["O", 0.3239, 0.1171, 0.7917], ["O", 0.8622, 0.387, 0.4335], ["Sc", 0.5185, 0.5153, 0.3607], ["O", 0.6634, 0.7169, 0.6944], ["O", 0.4412, 0.9915, 0.8313], ["Sc", 0.2339, 0.2034, 0.3735], ["Sc", 0.5822, 0.4388, 0.8186], ["O", 0.6085, 0.8677, 0.3144], ["Sc", 0.6135, 0.8861, 0.4106], ["Sc", 0.0322, 0.6184, 0.711], ["O", 0.9673, 0.9388, 0.4817], ["O", 0.1339, 0.8212, 0.2692], ["Sc", 0.4112, 0.0205, 0.4261], ["O", 0.1101, 0.1852, 0.8144], ["Sc", 0.5044, 0.1453, 0.7834], ["O", 0.4295, 0.5886, 0.314], ["O", 0.5004, 0.7186, 0.4431], ["O", 0.722, 0.6998, 0.4937], ["O", 0.4045, 0.3995, 0.8477], ["Sc", 0.7601, 0.8448, 0.3079], ["Sc", 0.5144, 0.5067, 0.6898], ["O", 0.2448, 0.5433, 0.4177], ["O", 0.068, 0.9871, 0.692], ["O", 0.7209, 0.9991, 0.4739], ["O", 0.5735, 0.7031, 0.8654], ["Sc", 0.7074, 0.0199, 0.5582], ["O", 0.0716, 0.8896, 0.8125], ["Sc", 0.8082, 0.4497, 0.6133], ["O", 0.5746, 0.4311, 0.3027], ["Sc", 0.0874, 0.643, 0.2862], ["Sc", 0.2885, 0.8167, 0.6712], ["Sc", 0.071, 0.6704, 0.5635], ["O", 0.6687, 0.1743, 0.7355], ["O", 0.0353, 0.3842, 0.3471], ["Sc", 0.3163, 0.2726, 0.7815], ["Sc", 0.4331, 0.2709, 0.4679], ["Sc", 0.1514, 0.0445, 0.5097], ["O", 0.1318, 0.095, 0.5913], ["O", 0.9251, 0.9986, 0.2897], ["O", 0.2358, 0.5416, 0.8865], ["O", 0.6653, 0.2662, 0.6255], ["O", 0.1929, 0.605, 0.6741], ["Sc", 0.7643, 0.5748, 0.2964], ["Sc", 0.2576, 0.5595, 0.603], ["O", 0.78, 0.2123, 0.523], ["O", 0.1711, 0.4752, 0.775], ["O", 0.435, 0.7925, 0.6982], ["Sc", 0.5692, 0.092, 0.6585], ["Sc", 0.8954, 0.7774, 0.5352], ["O", 0.9164, 0.6956, 0.7189], ["O", 0.7069, 0.2479, 0.3428], ["Sc", 0.902, 0.0449, 0.4411], ["O", 0.6954, 0.6682, 0.3528], ["O", 0.1295, 0.652, 0.4772], ["Sc", 0.2453, 0.9217, 0.8066], ["Sc", 0.0577, 0.4758, 0.4327], ["O", 0.5435, 0.0357, 0.5722], ["O", 0.893, 0.2558, 0.7794], ["Sc", 0.302, 0.9559, 0.3009], ["Sc", 0.3967, 0.5637, 0.8434], ["Sc", 0.0824, 0.7509, 0.4159], ["Sc", 0.018, 0.9986, 0.7687], ["O", 0.0483, 0.6062, 0.3681], ["Sc", 0.24, 0.4786, 0.3373], ["O", 0.2036, 0.0666, 0.3004], ["O", 0.7186, 0.6111, 0.8082], ["Sc", 0.803, 0.3503, 0.7658], ["O", 0.4853, 0.1378, 0.2904], ["O", 0.0786, 0.3529, 0.4854], ["Sc", 0.7345, 0.1843, 0.4334], ["Sc", 0.7672, 0.4818, 0.454], ["O", 0.7843, 0.5029, 0.3671], ["O", 0.2583, 0.8919, 0.3789], ["O", 0.4907, 0.3649, 0.7465], ["Sc", 0.669, 0.7491, 0.7831], ["O", 0.2113, 0.7738, 0.7543], ["Sc", 0.4703, 0.8801, 0.7772], ["O", 0.6795, 0.0014, 0.6579], ["Sc", 0.9687, 0.1801, 0.3268], ["O", 0.3876, 0.1772, 0.3874], ["O", 0.1751, 0.2896, 0.2994], ["Sc", 0.5424, 0.4137, 0.5734], ["O", 0.8528, 0.1491, 0.3904], ["O", 0.4088, 0.8831, 0.4743], ["O", 0.2421, 0.2203, 0.4698], ["O", 0.4267, 0.9036, 0.2784], ["O", 0.4092, 0.3739, 0.6319], ["O", 0.4637, 0.2404, 0.5482], ["O", 0.3377, 0.5741, 0.5255], ["O", 0.7069, 0.4203, 0.535], ["O", 0.1053, 0.7534, 0.6469], ["Sc", 0.2297, 0.2719, 0.6321], ["O", 0.6487, 0.9132, 0.7767], ["O", 0.6006, 0.8115, 0.5693], ["O", 0.9869, 0.5802, 0.7989], ["O", 0.5758, 0.4153, 0.4204], ["O", 0.2403, 0.6222, 0.2865], ["O", 0.8524, 0.8556, 0.7854], ["Sc", 0.5723, 0.2969, 0.3554], ["O", 0.4127, 0.593, 0.6501], ["Sc", 0.1674, 0.6248, 0.8228], ["Sc", 0.2722, 0.4115, 0.4731], ["Sc", 0.808, 0.6953, 0.658], ["Sc", 0.0641, 0.2917, 0.7558], ["H", 0.2044, 0.2942, 0.2609], ["H", 0.2085, 0.1161, 0.2675], ["H", 0.8053, 0.0707, 0.249], ["H", 0.4921, 0.1795, 0.2546], ["H", 0.5837, 0.7748, 0.8865], ["H", 0.2894, 0.8151, 0.888], ["H", 0.0963, 0.1806, 0.8549], ["H", 0.1767, 0.4574, 0.8984]]}, "definitions": "The barrier for holes is the channel's valence edge less the insulator's, and that for electrons is the insulator's conduction edge less the channel's. By our own rule, the glass's valence edge passes over one filled level for every 20 anions, which in oxides usually puts it 0.2 to 0.7 eV under the highest, and with nitrogen can put it further. Its conduction edge passes over up to as many empty levels that are spread over fewer than ten atoms.", "run_times": ["r²SCAN and HSE06 on the channel in our DFT code, 2 runs (3 to 12 atoms): 17 to 235 s each on 16 vCPUs (AMD EPYC, Intel Xeon).", "melt, quench and vibrations of the glass with PET-MAD, 6 runs (105 atoms): 959 to 2,937 s each on 4 vCPUs (AMD EPYC, Intel Xeon).", "r²SCAN relaxation of the glass in our DFT code, 6 runs (105 atoms): 75 to 466 s each on 16 vCPUs (AMD EPYC, Intel Xeon).", "levels of the glass in our DFT code, once with HSE06 and twice with dielectric-dependent PBE0, 6 runs (105 atoms): 253 to 497 s each on 16 vCPUs (AMD EPYC).", "melt and quench of the film with PET-MAD, 16 runs (157 atoms): 1,163 to 3,237 s each on 4 vCPUs (AMD EPYC, Intel Xeon).", "relaxation of the sheet on the film with PET-MAD and D3, 16 runs (193 atoms): 324 to 1,124 s each on 4 vCPUs (AMD EPYC, Intel Xeon).", "r²SCAN+rVV10 relaxation of the stack in our DFT code, 16 runs (193 atoms): 97 to 194 s each on 16 vCPUs (AMD EPYC)."]}